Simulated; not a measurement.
{"series": "Guests making the same hops into vacancies of amorphous Ti₃₈B₂₅N₃₇, in which only the guest changes", "guest": "Cu", "host": "amorphous Ti₃₈B₂₅N₃₇", "what": "One Cu atom on a site of Ti, hopping into a vacancy of that site's element beside it. A real glass needn't diffuse by vacancies, which can close up, above all when it's warm.", "method": "Plane-wave PAW DFT in our DFT code, in neutral cells at the host's own lattice, with a Gaussian smearing of 0.1 eV and no vibrational terms. r²SCAN relaxed the atoms to about 0.025 eV/Å, and ran climbing-image elastic bands to 0.06, at the one k-point (¼, ¼, ¼) and without the program's default test that a top has only one unstable direction. Its energies are single points with a search for lower electronic states, on a shifted 2×2×2 mesh, with a smooth cutoff centred on 510 eV, and are extrapolated to no smearing. PBEsol and RPBE have the same structures, scaled to the host's volume in that functional, with no relaxation or search of their own, so a very low barrier can come out negative. They start from r²SCAN's state, or for a foreign guest from V to Ni afresh, with a moment on it.", "search": "The learned potential PET-MAD-S 1.6 tried 24 random vacancies, each with up to three of its nearest like atoms. 24 stayed open at both ends of a hop with a barrier, and each took its easiest such hop. r²SCAN ran 12 of them for the host's own atom, and these are among those that it confirmed. So they aren't a fair sample of all its sites, and probably favour that atom over a guest. A guest starts from that atom's band. The potential also relaxed three bowed paths for it, and r²SCAN ran the lowest that went another way, if that was about as low. Other neighbours' hops, and the vacancy's way back round the guest, weren't tried.", "definitions": "The substitution energy is that of exchanging a host atom for the guest, with both elements as reservoirs. It and the binding count from any lower state to which the host relaxed once its atom was put back (host_settled_by_eV). A vacancy's formation energy is against its own element too. The binding is positive where the guest makes the vacancy cheaper to form. The barrier is the path's top over its start. The activation over the host's own atom is the guest's barrier, less that atom's on the same hop and less the binding. An element's reference is its crystal, relaxed in each functional: face-centred cubic Cu; hexagonal close-packed Ti. A rate is (kT/h) exp(−barrier/kT), with that prefactor assumed, for a guest that is already at the start. It ignores the hop back, and so is no rate of diffusion. Neighbours lie within 0.45 Å of the sum of the two covalent radii. Charges and volumes are Bader's, and are null where the program warned of unstable basins at or beside the guest, and for Be, whose charges proved erratic. Moments are Hirshfeld's, and in a host that is otherwise no magnet a small one on the cell alone may be an artefact. atoms_near lists those within 3.6 Å of the guest, by their x, y and z from it in Å. band is at the one k-point, and gives each image's distance of the guest from its start in Å, and its energy in eV. Of the other bands, an unfinished one was usually stopped as too high, so its top is no saddle, and one to no well ends under 0.05 eV below its top. band's_warnings are the program's own codes. estimated_change_at_a_relaxed_volume_eV comes from the pressures and the bulk modulus, and isn't included in any value.", "lab_check": "This sort of host hasn't been checked. In metallic glasses, changes between guests in the main method's mean activation over the host's own atom missed those in measured activation energies of diffusion by 105% of their size.", "known_errors": "Sites differ, and one guest's barriers in one host scatter by a median 60% of their mean. A missed path leaves a barrier too high. Twice as many bowed paths from another seed moved 48 barriers by a mean of 0.000 eV (0.0% of their mean size). Going from the one k-point to the mesh moved 1309 barriers of voids and vacancies by a mean of 0.05 eV (5% of their mean size), and a 3×3×3 mesh then moved 16 voids' barriers by a mean of 0.02 eV (1% of their mean size). VASP's r²SCAN, on the same structures, differed from 23 barriers by a mean of 0.005 eV (0.5% of their mean size). The test of a top's order left 13 voids' barriers unchanged, 12 of them in metallic glasses. Three more, in trial cells of nitrides, gave no comparison, as the repeat found a lower start. No larger cell was tried.", "the_host": {"cells": "3 periodic cells with no surface, chosen from four or five for a low energy and no strong Bragg peak, though so small a cell can be partly ordered or demixed. Learned potentials quenched them from the melt (NEP89, under 1 GPa, at about 7 and 8 K/ps; PET-MAD-S 1.6 at about 300 K/ps), with springs to keep hot anions from pairing. The learned PET-MAD-S 1.6 annealed each briefly and kept whichever of 400 or more local disturbances, swaps of unlike atoms among them, lowered it, and r²SCAN relaxed it to about zero stress. Such a glass can still settle further, and a deposited film can be more porous, less pure or crystalline.", "atoms_in_a_cell": {"B": 30, "N": 45, "Ti": 45}, "in_r²SCAN_without_spin": {"density_g_cm3": 4.27, "one_cell's_rough_bulk_modulus_GPa": 180, "states_at_the_Fermi_level_per_eV_and_atom": 0.31, "mean_Bader_charges_e": {"B": 0.27, "N": -1.88, "Ti": 1.7}}}, "over_the_hops": {"on_Ti_sites": {"substitution_energy_eV": {"count": 4, "mean": {"r²SCAN": 3.05, "PBEsol": 3.18, "RPBE": 2.84}, "r²SCAN's_range": [2.51, 3.5], "r²SCAN's_standard_error": 0.22, "methods'_agreement_beyond_0.05_eV": {"on_each_member's_sign": {"agree": 4, "disagree": 0}, "on_each_pair's_order": {"agree": 6, "disagree": 0}}}, "binding_to_the_vacancy_eV": {"count": 4, "mean": {"r²SCAN": -0.04, "PBEsol": -0.09, "RPBE": 0.0}, "r²SCAN's_range": [-0.78, 0.22], "r²SCAN's_standard_error": 0.25, "methods'_agreement_beyond_0.05_eV": {"on_each_member's_sign": {"agree": 4, "disagree": 0}, "on_each_pair's_order": {"agree": 3, "disagree": 0, "too_close_to_tell": 3}}}, "barrier_eV": {"count": 3, "mean": {"r²SCAN": 0.32, "PBEsol": 0.38, "RPBE": 0.32}, "r²SCAN's_range": [0.2, 0.43], "r²SCAN's_standard_error": 0.07, "methods'_agreement_beyond_0.05_eV": {"on_each_member's_sign": {"agree": 3, "disagree": 0}, "on_each_pair's_order": {"agree": 2, "disagree": 0, "too_close_to_tell": 1}}}, "activation_over_the_host's_own_atom_eV": {"count": 3, "mean": {"r²SCAN": -0.63, "PBEsol": -0.6, "RPBE": -0.68}, "r²SCAN's_range": [-1.07, -0.35], "r²SCAN's_standard_error": 0.22, "methods'_agreement_beyond_0.05_eV": {"on_each_member's_sign": {"agree": 3, "disagree": 0}, "on_each_pair's_order": {"agree": 3, "disagree": 0}}}}}, "hops": [{"hop": 1, "cell": 1, "between_sites_of": "Ti", "no_barrier": "From both sites the guest relaxed to within 1 Å of one place, so it makes no hop between them.", "substitution_energy_eV": {"r²SCAN": 2.89, "PBEsol": 3.02, "RPBE": 2.71}, "binding_to_the_vacancy_eV": {"r²SCAN": 0.2, "PBEsol": 0.08, "RPBE": 0.15}, "barrier_of_the_host's_own_atom_eV": {"r²SCAN": 1.59, "PBEsol": 1.57, "RPBE": 1.51}, "vacancy's_formation_energy_with_no_guest_eV": {"PBEsol": 3.95, "RPBE": 3.15}, "in_r²SCAN": {"with_no_vacancy": {"distance_from_the_site_Å": 0.5, "neighbours": {"B": {"count": 2, "shortest_Å": 2.17, "mean_Å": 2.28}, "N": {"count": 2, "shortest_Å": 2.01, "mean_Å": 2.13}, "Ti": {"count": 7, "shortest_Å": 2.64, "mean_Å": 2.9}}, "charge_e": 0.15, "volume_Å³": 13.8, "moment_μB": 0.0}, "at_the_start": {"neighbours": {"B": {"count": 2, "shortest_Å": 2.15, "mean_Å": 2.22}, "N": {"count": 2, "shortest_Å": 2.05, "mean_Å": 2.15}, "Ti": {"count": 6, "shortest_Å": 2.62, "mean_Å": 2.88}}, "charge_e": 0.14, "volume_Å³": 14.3, "moment_μB": 0.0, "atoms_near": "N -1.41 -1.29 0.73; B 1.89 0.70 0.74; N -1.39 1.64 0.65; B 0.02 -0.52 -2.24; Ti -0.88 -2.32 -0.84; Ti 2.02 -1.28 -1.16; N 1.70 2.06 0.36; Ti -2.65 0.15 0.97; Ti 1.49 -1.03 2.25; Ti -0.02 2.91 -0.39; N -1.05 2.39 -1.92; Ti -1.99 0.77 -2.57; B 0.53 -2.02 -2.66"}}}, {"hop": 2, "cell": 2, "between_sites_of": "Ti", "barrier_eV": {"r²SCAN": 0.33, "PBEsol": 0.42, "RPBE": 0.45}, "end_over_start_eV": {"r²SCAN": -0.2, "PBEsol": -0.07, "RPBE": -0.13}, "substitution_energy_eV": {"r²SCAN": 2.51, "PBEsol": 2.7, "RPBE": 2.27}, "binding_to_the_vacancy_eV": {"r²SCAN": -0.78, "PBEsol": -0.72, "RPBE": -0.6}, "activation_over_the_host's_own_atom_eV": {"r²SCAN": -0.47, "PBEsol": -0.66, "RPBE": -0.47}, "barrier_of_the_host's_own_atom_eV": {"r²SCAN": 1.58, "PBEsol": 1.79, "RPBE": 1.52}, "vacancy's_formation_energy_with_no_guest_eV": {"r²SCAN": 2.52, "PBEsol": 2.88, "RPBE": 2.03}, "log10_of_the_hop's_rate_per_s": {"100 °C": {"r²SCAN": 8.4, "PBEsol": 7.3, "RPBE": 6.8, "spread": 1.6}, "400 °C": {"r²SCAN": 10.7, "PBEsol": 10.0, "RPBE": 9.8, "spread": 0.9}}, "in_r²SCAN": {"with_no_vacancy": {"distance_from_the_site_Å": 0.8, "neighbours": {"B": {"count": 3, "shortest_Å": 2.22, "mean_Å": 2.27}, "N": {"count": 2, "shortest_Å": 1.93, "mean_Å": 1.95}, "Ti": {"count": 4, "shortest_Å": 2.62, "mean_Å": 3.01}}, "charge_e": 0.51, "volume_Å³": 13.0, "moment_μB": 0.0}, "at_the_start": {"neighbours": {"B": {"count": 3, "shortest_Å": 2.18, "mean_Å": 2.23}, "N": {"count": 2, "shortest_Å": 1.92, "mean_Å": 1.96}, "Ti": {"count": 4, "shortest_Å": 2.63, "mean_Å": 3.02}}, "charge_e": 0.54, "volume_Å³": 13.3, "moment_μB": 0.0, "atoms_near": "N -1.13 -1.47 -0.52; N 1.45 0.62 1.21; B 1.30 1.73 0.32; B -0.25 1.00 -1.96; B 1.26 1.41 -1.32; Ti 0.81 -1.37 -2.10; N -1.45 1.77 -1.73; N 2.33 -1.63 -0.76; Ti 0.78 0.03 2.93; N -0.23 0.02 -3.06; N -1.99 1.00 2.16; B -0.95 -2.66 -1.38; Ti 2.82 -0.93 1.23; Ti -2.20 -0.85 -2.18; B 0.34 3.20 0.49; B -1.08 2.10 2.40; B 3.28 -0.64 -1.22"}, "at_the_top": {"neighbours": {"B": {"count": 1, "shortest_Å": 2.46, "mean_Å": 2.46}, "N": {"count": 3, "shortest_Å": 1.97, "mean_Å": 2.06}, "Ti": {"count": 2, "shortest_Å": 2.8, "mean_Å": 2.84}}, "charge_e": 0.71, "volume_Å³": 13.5, "moment_μB": 0.0, "atoms_near": "N -0.45 0.31 1.89; N 0.05 1.02 -1.70; N 0.33 -2.11 -0.67; B 1.28 0.32 -2.08; B 0.42 1.43 2.26; Ti -1.32 -1.36 2.06; Ti -0.73 -1.57 -2.31; B 2.73 0.96 0.16; N 0.78 2.56 1.37; B 1.86 2.49 0.36; N 2.97 -0.06 1.10; N -2.65 -1.71 0.58; B 2.80 0.66 -1.49; N -2.35 -0.37 -2.42; N 1.20 -0.66 -3.17; Ti -1.13 -3.38 0.16"}, "moving_most_across_the_top": "the guest", "at_the_end": {"neighbours": {"B": {"count": 1, "shortest_Å": 2.13, "mean_Å": 2.13}, "N": {"count": 2, "shortest_Å": 1.95, "mean_Å": 1.95}, "Ti": {"count": 5, "shortest_Å": 2.6, "mean_Å": 2.79}}, "charge_e": 0.41, "volume_Å³": 14.0, "moment_μB": 0.0}, "jump_Å": 4.01, "neighbours_left_behind": 9, "other_atoms_that_moved_over_1_Å": [], "band": [[0.0, 0.0], [0.9, 0.29], [1.6, 0.33], [2.2, 0.08], [2.9, 0.01], [3.5, -0.03], [4.0, -0.22]], "other_bands'_tops_eV": ["0.33"], "moved_with_spin": false, "rise_in_the_cell's_pressure_from_start_to_top_GPa": -0.74, "estimated_change_at_a_relaxed_volume_eV": {"barrier": 0.05}}}, {"hop": 3, "cell": 2, "between_sites_of": "Ti", "barrier_eV": {"r²SCAN": 0.43, "PBEsol": 0.43, "RPBE": 0.41}, "end_over_start_eV": {"r²SCAN": 0.02, "PBEsol": 0.01, "RPBE": 0.04}, "substitution_energy_eV": {"r²SCAN": 3.32, "PBEsol": 3.42, "RPBE": 3.12}, "binding_to_the_vacancy_eV": {"r²SCAN": 0.21, "PBEsol": 0.1, "RPBE": 0.23}, "activation_over_the_host's_own_atom_eV": {"r²SCAN": -0.35, "PBEsol": -0.17, "RPBE": -0.41}, "barrier_of_the_host's_own_atom_eV": {"r²SCAN": 0.56, "PBEsol": 0.5, "RPBE": 0.58}, "vacancy's_formation_energy_with_no_guest_eV": {"r²SCAN": 2.94, "PBEsol": 3.47, "RPBE": 2.65}, "log10_of_the_hop's_rate_per_s": {"100 °C": {"r²SCAN": 7.1, "PBEsol": 7.1, "RPBE": 7.4, "spread": 0.3}, "400 °C": {"r²SCAN": 10.0, "PBEsol": 9.9, "RPBE": 10.1, "spread": 0.2}}, "in_r²SCAN": {"with_no_vacancy": {"distance_from_the_site_Å": 0.1, "neighbours": {"B": {"count": 2, "shortest_Å": 2.22, "mean_Å": 2.38}, "N": {"count": 4, "shortest_Å": 2.04, "mean_Å": 2.14}, "Ti": {"count": 7, "shortest_Å": 2.74, "mean_Å": 2.95}}, "charge_e": 0.65, "volume_Å³": 10.3, "moment_μB": 0.0}, "at_the_start": {"neighbours": {"B": {"count": 2, "shortest_Å": 2.06, "mean_Å": 2.1}, "N": {"count": 4, "shortest_Å": 2.02, "mean_Å": 2.24}, "Ti": {"count": 5, "shortest_Å": 2.71, "mean_Å": 3.01}}, "charge_e": 0.53, "volume_Å³": 11.3, "moment_μB": 0.0, "atoms_near": "N 1.35 -0.02 1.50; B -1.67 -0.28 1.17; B 0.07 2.12 0.25; N -1.45 -1.54 0.58; N 0.45 -0.29 -2.26; N 1.02 2.00 -0.91; B 2.49 -0.65 0.76; Ti -2.41 -0.70 -1.02; Ti -2.25 1.78 0.45; N -2.21 1.30 -1.50; N -1.65 0.35 2.45; N 2.60 -1.47 -0.44; Ti 1.42 -1.88 -1.93; Ti 2.41 1.70 0.78; N 0.75 2.98 1.26; Ti -0.62 2.65 -1.97; Ti 1.84 1.23 -2.58; N 0.37 -3.24 -1.21; Ti 0.07 0.93 3.37"}, "at_the_top": {"neighbours": {"B": {"count": 2, "shortest_Å": 2.2, "mean_Å": 2.31}, "N": {"count": 2, "shortest_Å": 1.9, "mean_Å": 1.93}, "Ti": {"count": 3, "shortest_Å": 2.79, "mean_Å": 3.03}}, "charge_e": 0.69, "volume_Å³": 12.4, "moment_μB": 0.0, "atoms_near": "N -1.77 -0.62 0.33; N 1.18 0.89 1.29; B -1.90 0.68 0.87; B 2.34 0.29 0.53; N 2.39 -0.53 -0.67; N 0.21 -2.23 -1.42; N 0.33 0.58 -2.64; Ti 1.33 -0.95 -2.26; Ti -2.62 0.23 -1.30; B -0.13 3.06 0.01; N -1.83 1.30 2.15; N 0.79 2.83 -1.12; N 1.62 -2.15 1.96; Ti 1.99 -0.37 2.68; Ti -2.41 -1.93 1.53; Ti 2.21 2.63 0.51; B 1.11 -3.22 -0.81; Ti -0.11 1.84 3.09"}, "moving_most_across_the_top": "the guest", "at_the_end": {"neighbours": {"B": {"count": 1, "shortest_Å": 2.56, "mean_Å": 2.56}, "N": {"count": 3, "shortest_Å": 1.9, "mean_Å": 2.02}, "Ti": {"count": 5, "shortest_Å": 2.68, "mean_Å": 3.0}}, "charge_e": 0.69, "volume_Å³": 11.4, "moment_μB": 0.0}, "jump_Å": 2.3, "neighbours_left_behind": 8, "other_atoms_that_moved_over_1_Å": [], "band": [[0.0, 0.0], [0.3, 0.1], [0.7, 0.38], [1.0, 0.42], [1.4, 0.32], [1.8, 0.22], [2.1, 0.13], [2.3, 0.03]], "moved_with_spin": false, "rise_in_the_cell's_pressure_from_start_to_top_GPa": 0.22, "estimated_change_at_a_relaxed_volume_eV": {"barrier": 0.0}}}, {"hop": 4, "cell": 3, "between_sites_of": "Ti", "barrier_eV": {"r²SCAN": 0.2, "PBEsol": 0.3, "RPBE": 0.09}, "end_over_start_eV": {"r²SCAN": -0.05, "PBEsol": -0.09, "RPBE": -0.07}, "substitution_energy_eV": {"r²SCAN": 3.5, "RPBE": 3.26}, "binding_to_the_vacancy_eV": {"r²SCAN": 0.22, "PBEsol": 0.16, "RPBE": 0.21}, "activation_over_the_host's_own_atom_eV": {"r²SCAN": -1.07, "PBEsol": -0.96, "RPBE": -1.16}, "barrier_of_the_host's_own_atom_eV": {"r²SCAN": 1.06, "PBEsol": 1.11, "RPBE": 1.04}, "vacancy's_formation_energy_with_no_guest_eV": {"PBEsol": 3.96, "RPBE": 3.14}, "log10_of_the_hop's_rate_per_s": {"100 °C": {"r²SCAN": 10.2, "PBEsol": 8.8, "RPBE": 11.6, "spread": 2.8}, "400 °C": {"r²SCAN": 11.6, "PBEsol": 10.9, "RPBE": 12.4, "spread": 1.5}}, "in_r²SCAN": {"with_no_vacancy": {"distance_from_the_site_Å": 0.6, "neighbours": {"B": {"count": 2, "shortest_Å": 2.04, "mean_Å": 2.14}, "N": {"count": 3, "shortest_Å": 1.99, "mean_Å": 2.11}, "Ti": {"count": 6, "shortest_Å": 2.63, "mean_Å": 2.9}}, "charge_e": 0.36, "volume_Å³": 11.4, "moment_μB": 0.0}, "at_the_start": {"neighbours": {"B": {"count": 2, "shortest_Å": 2.46, "mean_Å": 2.47}, "N": {"count": 4, "shortest_Å": 1.98, "mean_Å": 2.06}, "Ti": {"count": 4, "shortest_Å": 2.7, "mean_Å": 2.87}}, "charge_e": 0.69, "volume_Å³": 11.3, "moment_μB": 0.0, "atoms_near": "N -1.14 0.14 -1.61; N -1.32 0.28 1.46; N 1.61 -1.29 -0.16; N 1.66 1.42 -0.19; B -1.09 -1.03 1.96; B 0.58 2.36 -0.41; Ti 1.13 -1.28 -2.09; Ti 0.61 -2.57 0.97; Ti -1.50 2.16 1.28; Ti 3.02 0.04 0.21; B -1.34 -0.81 -2.67; N 0.35 2.59 -1.82; N 0.14 3.17 0.75; B 1.60 -0.36 2.88; Ti 2.01 2.33 1.56; N 2.68 0.42 2.25; N -0.91 -3.41 -0.05"}, "at_the_top": {"neighbours": {"B": {"count": 1, "shortest_Å": 2.07, "mean_Å": 2.07}, "N": {"count": 2, "shortest_Å": 1.85, "mean_Å": 1.9}, "Ti": {"count": 6, "shortest_Å": 2.74, "mean_Å": 3.12}}, "charge_e": 0.56, "volume_Å³": 13.2, "moment_μB": 0.0, "atoms_near": "N -0.41 0.79 -1.62; N -0.48 0.92 1.65; B -0.20 -0.45 2.01; N 2.53 -0.77 -0.09; B -0.52 -0.23 -2.64; Ti 1.51 -2.04 1.04; Ti 2.02 -0.74 -1.98; N -0.01 -2.95 0.01; Ti -0.66 2.75 1.33; N -3.15 0.45 0.08; N 2.55 1.98 -0.18; B 1.46 2.88 -0.39; Ti -2.46 0.88 -1.99; Ti -2.52 0.57 2.09; Ti -1.22 -2.67 1.61; B 1.09 -3.09 -0.96; N 1.04 -2.54 -2.30"}, "moving_most_across_the_top": "the guest", "at_the_end": {"neighbours": {"B": {"count": 1, "shortest_Å": 2.12, "mean_Å": 2.12}, "N": {"count": 3, "shortest_Å": 1.98, "mean_Å": 2.02}, "Ti": {"count": 5, "shortest_Å": 2.7, "mean_Å": 2.94}}, "charge_e": 0.65, "volume_Å³": 11.3, "moment_μB": 0.0}, "jump_Å": 1.89, "neighbours_left_behind": 5, "other_atoms_that_moved_over_1_Å": [], "band": [[0.0, 0.0], [0.2, 0.03], [0.5, 0.08], [0.8, 0.17], [1.0, 0.2], [1.4, 0.18], [1.6, 0.09], [1.8, -0.07], [1.9, -0.12]], "moved_with_spin": false, "rise_in_the_cell's_pressure_from_start_to_top_GPa": 0.56, "estimated_change_at_a_relaxed_volume_eV": {"barrier": -0.01}}}], "run_times": ["r²SCAN relaxations and elastic bands in our DFT code, for a hop into a vacancy, 8 runs (119 atoms): 16 to 60 s each on one H200.", "searches for lower electronic states, and single points in r²SCAN, PBEsol and RPBE, in our DFT code, 14 runs (119 to 120 atoms): 25 to 88 s each on one H200.", "a search for paths on the learned potential PET-MAD-S 1.6, 4 runs (119 atoms): 392 to 651 s each on 4 vCPUs (AMD EPYC, Intel Xeon).", "r²SCAN relaxations in our DFT code, of a guest on the host's site, 4 runs (120 atoms): 88 to 138 s each on 8 vCPUs (AMD EPYC).", "r²SCAN relaxation of an element's crystal in our DFT code, 2 runs (1 to 2 atoms): 9 to 12 s each on 8 vCPUs (AMD EPYC).", "PBEsol relaxation of an element's crystal in our DFT code, 2 runs (1 to 2 atoms): 7 to 8 s each on 8 vCPUs (AMD EPYC).", "RPBE relaxation of an element's crystal in our DFT code, 2 runs (1 to 2 atoms): 8 s each on 8 vCPUs (AMD EPYC).", "searches for lower electronic states, and single points in r²SCAN, PBEsol and RPBE, in our DFT code (120 atoms): 36 s on one H100."]}